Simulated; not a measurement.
{"material": "amorphous SnSrO₃ on GaN", "family": "amorphous insulators on GaN and silicon carbide", "design": {"channel": "GaN", "host": "Sr", "guest": "Sn", "share": 0.5, "nitrogen": 0}, "what": "one cell of amorphous SnSrO₃", "formula": "Sn21Sr21O63", "method": "Quenched from the melt with the learned potential PET-MAD, which also gave the vibrations, and relaxed with its cell in r²SCAN (our DFT code). The gap with vibrations is from one snapshot, so its difference from the gap at rest is noisy. A gap is at Γ. It passes over one filled level for every 20 anions, and up to as many empty ones that are spread over fewer than ten atoms. The optical permittivity is from r²SCAN in VASP.", "check_against_measurements": {"summary": "Barriers for holes were compared with 18 photoemission values from three groups, mostly of simple oxides on GaN. A change of insulator within one group's values was 0.63 eV off, against 1.03 eV for predicting no change, but among the metal oxides alone it was hardly better than predicting no change. Barriers for electrons failed the same check (1.6 eV off, no better than no change), and oxynitrides, the interface's own dipole and the other properties are unchecked.", "properties": {"barrier for holes": {"bar": "missed, with an error in a change of 0.63 eV, where 0.5 was allowed and predicting no change gives 1.03", "least_change_taken_as_resolved": "0.65 eV"}}, "failed": {"barrier for electrons": "an error in a change of 1.63 eV, against a bar of 0.50 and 1.60 for predicting no change"}}, "known_limit": "Against 12 measured cases on GaN and SiC, ten of this method's conduction edges were within about 0.8 eV, as often high as low. MgO's was about 3 eV too low, and that of an oxide of Al and Ti 1.5 eV too high. So a change in the barrier for electrons between insulators was no better than predicting none.", "caveats": ["By our own rule, a cell is partly crystallised if its cations' strongest Bragg peak is over half a perfect crystal's. Glassy ones have 0.15 to 0.4 of it, and some lie between.", "The hybrid's gaps of these glasses can miss those of real films by about 2 eV either way. Silica's is 9.9 eV against a measured 8.9 (Afanas'ev and Stesmans, 2000), and MgO's barriers on GaN are 2.3 eV for holes and 0.1 for electrons, against a measured 1.2 and 2.8 (Supardan and colleagues, 2019)."], "quench_ps": 13.8, "partly_crystallised": false, "density_g_cm3": 5.137, "optical_permittivity_zz": 3.426, "gap_ev": {"r2scan": 2.238, "hse06": 3.293, "dielectric_dependent_pbe0": 4.415, "dielectric_dependent_pbe0_with_vibrations": 4.176}, "cations": {"Sn": {"anions_around": 5.143, "median_bond_angstrom": 2.038}, "Sr": {"anions_around": 6.476, "median_bond_angstrom": 2.575}}, "largest_force_left_ev_angstrom": 0.06, "structure_from_learned_potential": {"lattice_angstrom": [[12.014, 0.0, 0.0], [0.0, 12.014, 0.0], [0.0, 0.0, 12.014]], "sites_fractional": [["O", 0.9472, 0.9991, 0.482], ["Sr", 0.9593, 0.9224, 0.2903], ["O", 0.0056, 0.2016, 0.5838], ["O", 0.8623, 0.5854, 0.1368], ["O", 0.7049, 0.3165, 0.225], ["O", 0.1398, 0.8754, 0.503], ["Sn", 0.1959, 0.5227, 0.3878], ["Sn", 0.4808, 0.8755, 0.3529], ["Sr", 0.608, 0.4614, 0.6989], ["Sn", 0.488, 0.1875, 0.8656], ["Sn", 0.5632, 0.4272, 0.0228], ["Sn", 0.2688, 0.3589, 0.1402], ["Sn", 0.7274, 0.951, 0.0899], ["O", 0.8419, 0.785, 0.3683], ["O", 0.4293, 0.5702, 0.7004], ["O", 0.3084, 0.6325, 0.3159], ["Sn", 0.2077, 0.7677, 0.3905], ["O", 0.2055, 0.2115, 0.093], ["O", 0.5844, 0.2218, 0.4063], ["Sr", 0.776, 0.2292, 0.9432], ["O", 0.1618, 0.714, 0.7434], ["O", 0.5415, 0.4431, 0.3988], ["Sr", 0.6993, 0.7056, 0.2565], ["Sn", 0.7656, 0.4591, 0.1634], ["O", 0.879, 0.2625, 0.7575], ["O", 0.4023, 0.4372, 0.0781], ["O", 0.5988, 0.8072, 0.4472], ["O", 0.5249, 0.4999, 0.8831], ["O", 0.1951, 0.1492, 0.4465], ["Sr", 0.3663, 0.9278, 0.6447], ["Sr", 0.3178, 0.4728, 0.8666], ["Sn", 0.6929, 0.3651, 0.3938], ["O", 0.7545, 0.0045, 0.2407], ["Sr", 0.2356, 0.1023, 0.906], ["O", 0.6439, 0.5958, 0.5497], ["O", 0.8489, 0.3054, 0.4355], ["O", 0.0405, 0.1268, 0.2446], ["O", 0.9664, 0.6439, 0.6199], ["Sn", 0.1582, 0.875, 0.0901], ["O", 0.16, 0.4153, 0.2588], ["Sr", 0.7499, 0.9545, 0.4487], ["O", 0.1655, 0.4649, 0.7317], ["Sr", 0.24, 0.2972, 0.6349], ["Sr", 0.4376, 0.605, 0.4964], ["O", 0.0253, 0.109, 0.9524], ["Sr", 0.2638, 0.0815, 0.2629], ["O", 0.5037, 0.7945, 0.2131], ["Sn", 0.65, 0.7418, 0.6153], ["O", 0.0038, 0.5927, 0.9296], ["O", 0.175, 0.7172, 0.0412], ["Sn", 0.0993, 0.0399, 0.5202], ["O", 0.7184, 0.7931, 0.0649], ["O", 0.7664, 0.5038, 0.331], ["Sr", 0.4538, 0.9039, 0.0221], ["O", 0.5605, 0.2596, 0.0002], ["O", 0.6862, 0.3288, 0.5744], ["O", 0.9331, 0.8002, 0.862], ["O", 0.3587, 0.2771, 0.8298], ["O", 0.9255, 0.0142, 0.767], ["O", 0.743, 0.112, 0.5868], ["Sn", 0.839, 0.2456, 0.5911], ["O", 0.6086, 0.5378, 0.1404], ["O", 0.6671, 0.6592, 0.7782], ["O", 0.514, 0.8013, 0.7013], ["O", 0.4547, 0.026, 0.3032], ["O", 0.1497, 0.0488, 0.6801], ["Sn", 0.1168, 0.5854, 0.6345], ["Sr", 0.0314, 0.404, 0.8807], ["Sn", 0.0175, 0.149, 0.7472], ["Sr", 0.6908, 0.993, 0.7517], ["O", 0.0812, 0.4637, 0.4952], ["O", 0.7641, 0.8543, 0.6312], ["Sn", 0.4315, 0.3206, 0.4081], ["Sr", 0.5768, 0.1563, 0.2067], ["O", 0.3568, 0.8275, 0.4501], ["Sn", 0.502, 0.6676, 0.8125], ["O", 0.8077, 0.0165, 0.9592], ["Sn", 0.0879, 0.7268, 0.8874], ["O", 0.5324, 0.0253, 0.5978], ["O", 0.7334, 0.4205, 0.9967], ["O", 0.4366, 0.2659, 0.5689], ["Sn", 0.0371, 0.1916, 0.0975], ["Sr", 0.061, 0.5688, 0.1315], ["O", 0.3109, 0.4224, 0.4614], ["Sn", 0.96, 0.9529, 0.926], ["O", 0.9365, 0.3119, 0.0577], ["O", 0.6142, 0.2021, 0.7607], ["O", 0.0887, 0.6522, 0.335], ["O", 0.9926, 0.9075, 0.0896], ["O", 0.1301, 0.247, 0.805], ["O", 0.2258, 0.6427, 0.5187], ["Sr", 0.8031, 0.6562, 0.9446], ["O", 0.1732, 0.8749, 0.2609], ["O", 0.1815, 0.4391, 0.023], ["O", 0.2786, 0.9828, 0.0775], ["Sr", 0.9065, 0.6106, 0.4336], ["Sr", 0.967, 0.8406, 0.6449], ["Sn", 0.5818, 0.1795, 0.5805], ["O", 0.3715, 0.2712, 0.2581], ["O", 0.5961, 0.0367, 0.0434], ["O", 0.4269, 0.0358, 0.8556], ["Sr", 0.0429, 0.283, 0.3867], ["O", 0.429, 0.7173, 0.9474], ["O", 0.1282, 0.8977, 0.9126], ["Sr", 0.4113, 0.6357, 0.1392]]}, "structure_after_r2scan": {"lattice_angstrom": [[12.223, 0.16, -0.267], [0.16, 12.144, 0.112], [-0.267, 0.112, 11.641]], "sites_fractional": [["O", 0.9423, 0.005, 0.4838], ["Sr", 0.9664, 0.9214, 0.2951], ["O", 0.0059, 0.2025, 0.5836], ["O", 0.8635, 0.5911, 0.1543], ["O", 0.6896, 0.3338, 0.2256], ["O", 0.1225, 0.873, 0.4901], ["Sn", 0.1976, 0.5224, 0.3853], ["Sn", 0.4708, 0.8725, 0.3509], ["Sr", 0.6172, 0.4645, 0.71], ["Sn", 0.5069, 0.1617, 0.8875], ["Sn", 0.5652, 0.4255, 0.0357], ["Sn", 0.273, 0.3555, 0.1407], ["Sn", 0.7241, 0.9663, 0.08], ["O", 0.8375, 0.7963, 0.3655], ["O", 0.4277, 0.556, 0.7002], ["O", 0.3058, 0.632, 0.3169], ["Sn", 0.2067, 0.7655, 0.3913], ["O", 0.2128, 0.209, 0.0927], ["O", 0.5854, 0.2275, 0.4113], ["Sr", 0.7809, 0.2451, 0.9437], ["O", 0.1434, 0.7099, 0.7393], ["O", 0.5331, 0.4454, 0.4043], ["Sr", 0.6852, 0.7168, 0.2599], ["Sn", 0.759, 0.4747, 0.1726], ["O", 0.8868, 0.2646, 0.7611], ["O", 0.4078, 0.4311, 0.0893], ["O", 0.5978, 0.8092, 0.4432], ["O", 0.522, 0.5, 0.8911], ["O", 0.1906, 0.1434, 0.4521], ["Sr", 0.3854, 0.9451, 0.6495], ["Sr", 0.3268, 0.4494, 0.8616], ["Sn", 0.6853, 0.3735, 0.4004], ["O", 0.7421, 0.0223, 0.2336], ["Sr", 0.2485, 0.0977, 0.901], ["O", 0.6359, 0.5963, 0.5555], ["O", 0.8435, 0.3098, 0.4321], ["O", 0.0436, 0.1267, 0.24], ["O", 0.9611, 0.6364, 0.6081], ["Sn", 0.164, 0.87, 0.0869], ["O", 0.1638, 0.4127, 0.2564], ["Sr", 0.7427, 0.9599, 0.4469], ["O", 0.169, 0.4606, 0.7268], ["Sr", 0.2368, 0.2894, 0.6283], ["Sr", 0.4345, 0.6071, 0.501], ["O", 0.0365, 0.1028, 0.9455], ["Sr", 0.2655, 0.0777, 0.2663], ["O", 0.489, 0.7881, 0.2112], ["Sn", 0.6451, 0.7422, 0.6167], ["O", 0.9944, 0.593, 0.9279], ["O", 0.173, 0.7107, 0.045], ["Sn", 0.0948, 0.0374, 0.5243], ["O", 0.6975, 0.8124, 0.0577], ["O", 0.7536, 0.5133, 0.3429], ["Sr", 0.4609, 0.8942, 0.0202], ["O", 0.5768, 0.2629, 0.01], ["O", 0.6897, 0.331, 0.5831], ["O", 0.9253, 0.8032, 0.8633], ["O", 0.3743, 0.254, 0.8549], ["O", 0.9308, 0.0158, 0.7606], ["O", 0.7497, 0.1164, 0.588], ["Sn", 0.8422, 0.2465, 0.5909], ["O", 0.6064, 0.552, 0.1398], ["O", 0.6585, 0.6621, 0.7882], ["O", 0.4981, 0.7838, 0.6829], ["O", 0.46, 0.0236, 0.2972], ["O", 0.153, 0.0488, 0.6875], ["Sn", 0.1121, 0.582, 0.6292], ["Sr", 0.036, 0.4075, 0.8703], ["Sn", 0.0238, 0.1491, 0.7544], ["Sr", 0.7164, 0.9962, 0.7552], ["O", 0.0813, 0.4643, 0.486], ["O", 0.7595, 0.8484, 0.6342], ["Sn", 0.4321, 0.3215, 0.4145], ["Sr", 0.5765, 0.162, 0.2103], ["O", 0.3511, 0.833, 0.451], ["Sn", 0.4934, 0.661, 0.81], ["O", 0.8151, 0.0277, 0.9591], ["Sn", 0.0795, 0.7229, 0.888], ["O", 0.5524, 0.0234, 0.5973], ["O", 0.7337, 0.4321, 0.0029], ["O", 0.4378, 0.2549, 0.5756], ["Sn", 0.0492, 0.1921, 0.0885], ["Sr", 0.0601, 0.5623, 0.128], ["O", 0.3108, 0.4194, 0.4663], ["Sn", 0.9632, 0.9526, 0.9243], ["O", 0.9506, 0.314, 0.0457], ["O", 0.6217, 0.1915, 0.7735], ["O", 0.0903, 0.6555, 0.3256], ["O", 0.9997, 0.906, 0.0905], ["O", 0.1367, 0.248, 0.8055], ["O", 0.2231, 0.6402, 0.5206], ["Sr", 0.7989, 0.6653, 0.9502], ["O", 0.1791, 0.8761, 0.2598], ["O", 0.1894, 0.4407, 0.0171], ["O", 0.284, 0.9721, 0.0741], ["Sr", 0.9116, 0.6152, 0.4109], ["Sr", 0.9602, 0.8326, 0.6347], ["Sn", 0.5891, 0.1797, 0.5897], ["O", 0.3708, 0.2654, 0.2642], ["O", 0.5897, 0.0494, 0.0164], ["O", 0.4299, 0.023, 0.8446], ["Sr", 0.0369, 0.2827, 0.3821], ["O", 0.4205, 0.7202, 0.9398], ["O", 0.1237, 0.8885, 0.9082], ["Sr", 0.3959, 0.6323, 0.1318]]}, "run_times": ["r²SCAN and HSE06 on the channel's crystal in our DFT code (4 atoms): 11 s on 16 vCPUs (Intel Xeon).", "melt, quench and vibrations of the glass with PET-MAD, 6 runs (105 atoms): 1,059 to 1,743 s each on 4 vCPUs (AMD EPYC, Intel Xeon).", "r²SCAN relaxation of the glass in our DFT code, 6 runs (105 atoms): 160 to 940 s each on 16 vCPUs (AMD EPYC, Intel Xeon).", "levels of the glass in our DFT code, once with HSE06 and twice with dielectric-dependent PBE0, 6 runs (105 atoms): 333 to 503 s each on 16 vCPUs (AMD EPYC).", "melt and quench of the insulator on the channel with PET-MAD, 10 runs (287 atoms): 869 to 1,868 s each on 16 vCPUs (AMD EPYC, Intel Xeon).", "r²SCAN relaxation of the stack in our DFT code, 10 runs (377 atoms): 442 to 875 s each on 16 vCPUs (AMD EPYC, Intel Xeon)."]}